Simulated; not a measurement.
{"formula": "Sr2ZnNbO6", "space_group": "R-3", "property": "relaxed structure and formation energy", "method": {"name": "r²SCAN", "program": "dft", "known_error": "On oxides and halides in our tests, it missed measured formation enthalpies by 0.07 eV per atom and volumes by 1% on average. Its competing phases and elements may have used any of our builds. Put on one zero, their energies agreed within 0.13 meV per atom in nine of ten, but about one magnetic run in fifty ended in another state."}, "notes": ["A learned potential took the relaxation's first steps, and DFT finished it. No distortion of lower symmetry was looked for, except any that an order of spins or orbitals brings, so the crystal may be unstable against one.", "The hull is built from a list of measured and predicted phases of these elements, in the same method. Most of those were relaxed by a learned potential and then loosely by DFT, which in a few left the potential's cell as it was.", "In our tests the cohesive energies of 22 transition metals missed by 0.4 eV per atom on average, and a compound carries its elements' errors in proportion.", "The states at the Fermi level are averaged over about 0.1 eV.", "The formation energy is relative to fcc Sr (ferromagnetic in r²SCAN, unlike the real metal; the moments lower that metal by about 8 meV per Sr atom), hcp Zn, bcc Nb and O₂ molecules.", "Our list of phases has no other structure of this formula, so none was compared.", "Without a U, r²SCAN can turn an insulating oxide or halide with moments into a metal.", "r²SCAN can give a metal moments that are too large, or that the real one lacks, and can choose the wrong order."], "values": {"formation_energy_eV_per_atom": -2.659, "energy_above_hull_meV_per_atom": 69, "cohesive_energy_eV_per_atom": 5.51, "band_gap_eV": 0.0, "states_at_fermi_level_per_eV_per_atom": 0.29, "unenhanced_sommerfeld_coefficient_mJ_per_K2_per_mol_of_atoms": 0.68, "density_g_per_cm3": 5.68, "volume_Å3_per_atom": 12.55, "magnetic_order": "ferromagnetic", "kind_of_order_is_decided_in_this_method": true, "net_moment_μB_per_formula_unit": 1.0, "dimensions_of_bonding": 3, "is_polar": false, "nearest_neighbours_Å": {"Nb–O": 1.97, "Zn–O": 2.03, "Sr–O": 2.58}, "neighbours": {"Sr": "12 O (3 at 2.58, 6 at 2.81 and 3 at 3.06 Å) [SrO₁₂ cuboctahedron]", "Zn": "6 O at 2.03 Å [ZnO₆ octahedron]", "Nb": "6 O at 1.97 Å [NbO₆ octahedron]", "O": "1 Nb at 1.97 Å, 1 Zn at 2.03 Å (Nb–O–Zn 166°) and 4 Sr (1 at 2.58, 2 at 2.81 and 1 at 3.06 Å)"}, "shortest_distances_of_other_pairs_Å": {"Sr–Zn": 3.41, "Sr–Nb": 3.42, "Sr–Sr": 3.97, "Zn–Nb": 3.97}, "lowest_mixture_of_other_formulas": [{"formula": "Sr3ZnNb2O9", "space_group": "P-3m1", "share_of_atoms": 0.75, "formation_energy_eV_per_atom": -3.0, "structure_is_from": "the Materials Project"}, {"formula": "SrO2", "space_group": "C2/c", "share_of_atoms": 0.15, "formation_energy_eV_per_atom": -2.097, "structure_is_from": "OQMD"}, {"formula": "ZnO", "space_group": "P6_3mc", "share_of_atoms": 0.1, "formation_energy_eV_per_atom": -1.636, "structure_is_from": "the Materials Project"}], "energy_above_that_mixture_meV_per_atom": 69}, "structure": {"cell": {"a": 5.64, "c": 13.671}, "sites": [["Sr", "6c", 0, 0, 0.2495], ["Zn", "3a", 0, 0, 0], ["Nb", "3b", 0, 0, 0.5], ["O", "18f", 0.0053, 0.4607, 0.2491]], "relaxed_in": "r²SCAN", "before_relaxation": {"source": "a calculated one from the Open Quantum Materials Database", "space_group": "R-3", "cell": {"a": 5.654, "c": 13.675}, "sites": [["Sr", "6c", 0, 0, 0.2494], ["Zn", "3a", 0, 0, 0], ["Nb", "3b", 0, 0, 0.5], ["O", "18f", 0.004, 0.4518, 0.2494]]}}, "notes_on_the_results": {"notes": ["Through its 12 O, Sr shares faces with 6 Sr, 4 Zn and 4 Nb, and corners with 12 Sr. Through its 6 O, Zn shares faces with 8 Sr, and corners with 6 Nb. Through its 6 O, Nb shares faces with 8 Sr, and corners with 6 Zn.", "The SrO₂ in the mixture lies 9 meV per atom below a measured form, which is in space group I4/mmm (COD 1010114).", "It has no gap, as the valence and conduction bands overlap, by at least 0.63 eV."]}, "run_times": {"relaxation_and_ground_state": ["The learned potential PET-MAD, first guess at the structure, which DFT may not use (10 atoms): 16 s on 4 vCPUs (AMD EPYC).", "r²SCAN single point, 7 runs (10 atoms): from 7 s (5×5×5 k-mesh, light settings) to 14 s (5×5×5 k-mesh, spin-polarised, light settings) on 4 vCPUs (Intel Xeon), summing to 78 s.", "r²SCAN single point, 8 runs: from 8 s (10 atoms, 9×9×9 k-mesh) to 99 s (20 atoms, 392 k-points, spin-polarised) on 16 vCPUs (Intel Xeon), summing to 4.7 min.", "r²SCAN relaxation, 2 runs (10 atoms, 7×7×7 k-mesh): 11 s (5 steps) and 12 s (spin-polarised, 4 steps) on 16 vCPUs (Intel Xeon).", "r²SCAN single point (20 atoms, 405 k-points, spin-polarised): 5.3 min on 32 vCPUs (Intel Xeon).", "r²SCAN single point with band energies, 5 runs (10 atoms, 9×9×9 k-mesh, spin-polarised): from 11 s (bands at 18 k-points) to 46 s (bands at 981 k-points) on 16 vCPUs (Intel Xeon), summing to 1.8 min.", "Together these used 4.8 vCPU-hours."]}}